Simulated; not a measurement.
{"formula": "MnNbCl6", "space_group": "C2/c", "property": "relaxed structure and formation energy", "method": {"name": "r²SCAN+U+rVV10 (U = 1.7 eV on Mn)", "program": "dft", "known_error": "On oxides and halides with a U in our tests, it missed measured formation enthalpies by 0.03 eV per atom and volumes by 2% on average. Its competing phases and elements may have used any of our builds. Put on one zero, their energies agreed within 0.13 meV per atom in nine of ten, but about one magnetic run in fifty ended in another state."}, "notes": ["A learned potential took the relaxation's first steps, and DFT finished it. No distortion of lower symmetry was looked for, except any that an order of spins or orbitals brings, so the crystal may be unstable against one.", "The hull is built from a list of measured and predicted phases of these elements, in the same method. Most of those were relaxed by a learned potential and then loosely by DFT, which in a few left the potential's cell as it was.", "The energies of the metals with a U, and of O₂, F₂ and Cl₂, each have a shift that is fitted to measured formation enthalpies.", "A label such as Cl1 counts that element's sites, in the structure's order.", "Through its 6 Cl, Mn shares edges with 3 Nb. Through its 6 Cl, Nb shares edges with 3 Mn.", "The formation energy is relative to Mn's fitted energy, bcc Nb and Cl₂'s fitted energy.", "Our list of phases has no other structure of this formula, so none was compared.", "r²SCAN+U+rVV10 can choose the wrong magnetic order, or give one to a crystal that really has none."], "caution": "Some of these results are doubtful; see the notes after them.", "structure": {"cell": {"a": 6.21, "b": 11.044, "c": 11.578, "beta": 90.46}, "sites": [["Mn", "4e", 0, 0.0093, 0.25], ["Nb", "4e", 0, 0.3305, 0.25], ["Cl", "8f", 0.1512, 0.1747, 0.1276], ["Cl", "8f", 0.1698, 0.488, 0.1296], ["Cl", "8f", 0.1871, 0.1596, 0.6291]], "relaxed_in": "r²SCAN+U+rVV10 (U = 1.7 eV on Mn)", "before_relaxation": {"source": "a calculated one, made by putting other elements into a structure from the Materials Project or the Crystallography Open Database and relaxing it with the learned potential PET-OMat", "space_group": "P-31c", "cell": {"a": 6.451, "c": 13.249}, "sites": [["Mn", "2a", 0, 0, 0.25], ["Nb", "2c", "1/3", "2/3", 0.25], ["Cl", "12i", 0.0384, 0.3434, 0.1436]]}}, "values": {"formation_energy_eV_per_atom": -1.528, "energy_above_hull_meV_per_atom": 41, "band_gap_eV": 0.43, "gap_is_direct": false, "least_direct_gap_eV": 0.48, "density_g_per_cm3": 3.02, "volume_Å3_per_atom": 24.81, "magnetic_order": "ferrimagnetic", "kind_of_order_is_decided_in_this_method": true, "net_moment_μB_per_formula_unit": 4.0, "dimensions_of_bonding": 2, "is_polar": false, "nearest_neighbours_Å": {"Nb–Cl": 2.39, "Mn–Cl": 2.48}, "neighbours": {"Mn": "6 Cl (2 at 2.48, 2 at 2.50 and 2 at 2.61 Å) [MnCl₆ octahedron, angles 82 to 94°]", "Nb": "6 Cl (2 at 2.39, 2 at 2.42 and 2 at 2.47 Å) [NbCl₆ octahedron, angles 87 to 93°]", "Cl1": "1 Nb at 2.42 Å and 1 Mn at 2.50 Å (Nb–Cl–Mn 92°)", "Cl2": "1 Nb at 2.47 Å and 1 Mn at 2.48 Å (Nb–Cl–Mn 96°)", "Cl3": "1 Nb at 2.39 Å and 1 Mn at 2.61 Å (Nb–Cl–Mn 95°)"}, "shortest_distances_of_other_pairs_Å": {"Mn–Nb": 3.55}, "lowest_mixture_of_other_formulas": [{"formula": "NbCl4", "space_group": "C2/m", "share_of_atoms": 0.625, "formation_energy_eV_per_atom": -1.529, "structure_is_from": "the Materials Project"}, {"formula": "MnCl2", "space_group": "R-3m", "share_of_atoms": 0.375, "formation_energy_eV_per_atom": -1.635, "structure_is_from": "the Materials Project"}], "energy_above_that_mixture_meV_per_atom": 41}, "notes_on_the_results": {"notes": ["The crystal's relaxation began in space group P-31c with 16 atoms in the primitive cell, and didn't keep that symmetry.", "The strongest bonds, judged by their lengths, form layers, and the shortest contact between those is Cl–Cl at 3.61 Å.", "Occupations of the d shells' natural orbitals, out of 1 for each spin, with U = 1.7 eV on Mn: Mn, majority 1.00 × 3, 0.99 × 2 and minority 0.11, 0.09, 0.03 × 3.", "The electrons with a U may settle in several states, and this is the lowest that a search found in this cell.", "The band gap is indirect, from a point near k = (0, 0.53, 0) to the zone-boundary point k = (0.5, 0.5, 0). Both edges of the gap belong to the minority spin. The least direct gap within one spin lies at a point near k = (0, 0.59, 0). Here k is in the reciprocal axes of the conventional cell.", "The crystal has moments on Nb, which has no U, and in our tests on such compounds the gap in r²SCAN+U+rVV10 was typically a third of HSE06's."]}, "run_times": {"relaxation_and_ground_state": ["The learned potential PET-OMat, first guess at the structure, which DFT may not use (16 atoms): 8 s on 4 vCPUs (Intel Xeon).", "r²SCAN+U+rVV10 single point, 5 runs (spin-polarised): from 17 s (16 atoms, 32 k-points) to 34 s (16 atoms, 144 k-points) on 4 vCPUs, summing to 2.0 min.", "r²SCAN+U+rVV10 single point, 29 runs (spin-polarised): from 7 s (16 atoms, 75 k-points, light settings) to 2.1 min (32 atoms, 48 k-points, light settings) on 16 vCPUs, summing to 17 min.", "r²SCAN+U+rVV10 search for the lowest filling of the orbitals, 2 runs (16 atoms, 12 k-points, spin-polarised, light settings): 3.9 to 15 min each on 4 vCPUs (Intel Xeon).", "r²SCAN+U+rVV10 search for the lowest filling of the orbitals (32 atoms, 6 k-points, spin-polarised, light settings): 38 s on 16 vCPUs (Intel Xeon).", "r²SCAN+U+rVV10 relaxation (16 atoms, 48 k-points, spin-polarised, 8 steps): 6 s on one H100 GPU.", "r²SCAN+U+rVV10 relaxation (16 atoms, 75 k-points, spin-polarised, 2 steps): 27 s on 4 vCPUs (Intel Xeon 6975P-C).", "r²SCAN+U+rVV10 relaxation, 9 runs (spin-polarised): from 22 s (16 atoms, 144 k-points, 2 steps) to 12 min (32 atoms, 24 k-points, 24 steps) on 16 vCPUs, summing to 32 min.", "r²SCAN+U+rVV10 single point with band energies, 2 runs (16 atoms, 108 k-points, spin-polarised): 88 s (bands at 101 k-points) and 1.9 min (bands at 209 k-points) on 16 vCPUs (Intel Xeon).", "Together these used 15 vCPU-hours and 6 s of an H100."]}}